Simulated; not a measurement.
{"formula": "PrAuIn", "space_group": "P-62m", "property": "optical response and colour of a metal", "method": {"name": "r²SCAN", "program": "our DFT code", "known_error": "In our tests on 21 metals, its reflectance near 633 nm missed the measured one by 4 percentage points in the median, but by 19 to 28 in copper, TiN and AuAl₂, and in an earlier test by 38 in VN."}, "notes": ["The spectrum is that of independent particles, without local fields or spin–orbit coupling. The free electrons' damping isn't calculated, but taken as 0.1 eV. The transitions between bands are smeared by 0.1 eV, and their lifetimes, which would smooth peaks and dips, are left out.", "A reflectance is a flat surface's at normal incidence, and the colour is that of its mirror reflection in daylight. They and ε are means over polarisations. The film is free-standing and has that mean ε, and the sunlight is AM1.5G. The sphere is far smaller than the wavelength, and a value for a range is a mean over photon energy. The dip is the lowest clear local minimum from 390 to 750 nm, and its place is only rough.", "r²SCAN puts the filled d bands of Au too high, so any transitions from them begin too low, in a true metal by some tenths of an eV. The 4f electrons of Pr are held in the core, so every transition from or to them is missing.", "The lowest plasmon is taken as the first energy at which ε₁ rises through zero with an ε₂ under 2, or under 5 if that zero is sharp. The strongest peak of energy loss can lie far higher. Over 8 eV ε₁ often grazes zero, so the plasmon can be many eV wide, and another zero could have counted. Its energy hasn't been tested against measurement.", "The remaining notes are on the crystal's structure and ground state.", "Pr is calculated as trivalent, with its 4f electrons held in the core, so their moment and levels are left out. Its PAW file is pslibrary's, regenerated with an added f projector that was set by agreement with VASP.", "The ground state's values with spin–orbit coupling are our DFT code's without it, plus the changes that VASP finds in r²SCAN, since our DFT code can't add it with our PAW files that hold 4f electrons in the core."], "caution": "The crystal's structure or ground state is in some doubt; see the notes after the results.", "values": {"unscreened_plasma_energy_of_free_electrons_eV": 3.08, "least_unscreened_plasma_energy_over_polarisations_eV": 2.22, "polarisation_of_plasmon_and_onset": "along c", "lowest_plasmon_eV": 12.24, "interband_onset_eV": null, "reflectance_percent": {"450 nm": 52, "550 nm": 51, "633 nm": 56, "650 nm": 56}, "permittivity_at_633_nm": {"ε1": 1.9, "ε2": 24}, "dip_in_reflectance": {"wavelength_nm": 530, "reflectance_percent": 51}, "interband_ε2": {"0.5 eV": 18, "0.75 eV": 33, "1 eV": 39, "1.25 eV": 39, "1.5 eV": 30, "2 eV": 24, "3 eV": 16, "5 eV": 6.6}, "colour_CIELAB": {"L*": 78, "a*": 4, "b*": 0, "C*": 4}, "sunlight_absorbed_by_an_opaque_piece_percent": 43, "daylight_through_a_10_nm_film_percent": 22, "width_of_hyperbolic_range_eV": 0.04, "absorption_of_a_small_sphere_in_water_um2_per_um3": {"400 to 700 nm": 13, "700 to 1350 nm": 4.4}, "mean_interband_ε2_from_800_to_2500_nm": 34}, "structure": {"cell": {"a": 7.801, "c": 4.226}, "sites": [["Pr", "3f", 0.411, 0, 0], ["Au", "1a", 0, 0, 0], ["Au", "2d", "1/3", "2/3", 0.5], ["In", "3g", 0.7503, 0, 0.5]], "relaxed_in": "r²SCAN", "starting_structure": "a measured one from the Crystallography Open Database"}, "ground_state": {"method": "r²SCAN", "program": "our DFT code", "energy_above_hull_meV_per_atom": 0, "magnetic_order_without_4f_moments": "none"}, "notes_on_the_results": {"notes": ["The free electrons' plasma energy is 3.08 eV (2.2 across c and 4.3 along c). The plasmon is given for light polarised along c, where the crystal conducts best. That polarisation's ε₁ first rises through zero at 0.86 eV, but with an ε₂ of 32 that is too damped to count as a plasmon. The lowest zero that is sharp, or has little loss, is the plasmon at 12.24 eV.", "Up to 8 eV, the mean ε₂ of the transitions between bands has a local peak of 40 at 1.1 eV. For light polarised along c, the ε₂ of the transitions between bands is already over 1 at 0.3 eV, the lowest energy that is looked at, so no onset is given. A clear window, in which it stays under 1 just above the plasmon, is looked for only where the plasmon lies under 5 eV.", "At 633 nm, by axis, ε is 4.8 + 29i across c and −3.8 + 14i along c. Depending on the polarisation, it reflects 57% across c and 54% along c, a contrast of 3 points.", "The absorption of a small sphere of it in water has no strong, clear peak between 0.5 and 5 eV, but rises to 81 μm² per μm³ by 5 eV. The sphere's plasmon needs ε₁ near −3.5 and a small ε₂.", "From 0.33 eV to 0.85 eV, ε₁ is negative for one polarisation and positive for another, and that is the widest of several such stretches. But to count as hyperbolic it has to be larger in size than ε₂ in both, and no such range is 0.05 eV wide. Within that stretch it comes nearest at 0.47 eV, where ε is 26 + 21i across c and −42 + 34i along c.", "The remaining notes are on the crystal's structure and ground state.", "Learned potentials relaxed some other structures of this formula and put them higher, and DFT didn't calculate them, so one may still be lower."]}, "run_times": {"this_property": ["Our DFT code, r²SCAN single point with independent-particle optics (9 atoms, 360 k-points, 77 empty bands): 46 min on 4 vCPUs (AMD EPYC)."]}}